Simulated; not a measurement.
{"formula": "TiGe2O6", "space_group": "C2/c", "property": "electronic permittivity and Born charges", "method": {"name": "HSE06 perturbation theory, with the ions held, on the structure from r²SCAN", "program": "dft", "known_error": "In our tests of HSE06 on 19 crystals without moments, the electronic permittivity was typically 2% from the measured one, and at worst 35% too low."}, "notes": ["The indices and the reflectance, at normal incidence, hold well below the gap and above the vibrations, and the polarisability is by Clausius and Mossotti's relation. A single permittivity is a mean over directions, and the single index and the reflectance follow from the mean electronic permittivity. The principal indices are listed lowest first, and the birefringence is their spread.", "Tensors have x along a and y in the plane of a and b, and a Born tensor is that of the atom at its site's listed position, with a row for each direction of the field. An element's sites are numbered in the structure's order.", "The structure's stability wasn't tested in HSE06.", "The remaining notes are on the crystal's structure and ground state.", "In a wide-gap oxide of Ti, V, Nb, Ta, Mo or W, the gap in r²SCAN is typically 0 to 15% below the measured edge of absorption, by our tests."], "caution": "The crystal's structure or ground state is in some doubt; see the notes after the results.", "values": {"electronic_permittivity": 3.48, "refractive_index": 1.86, "principal_refractive_indices": [1.821, 1.861, 1.911], "birefringence": 0.089, "reflectance_below_the_gap": 0.091, "electronic_polarisability_Å3_per_formula_unit": 12.5, "electronic_permittivity_tensor": [[3.61, 0, 0.11], [0, 3.46, 0], [0.11, 0, 3.36]], "born_charges_e": [{"site": "Ti", "mean": 5.0, "tensor": [[5.59, 0, 0.22], [0, 4.89, 0], [-0.05, 0, 4.52]]}, {"site": "Ge", "mean": 3.8, "tensor": [[3.78, 1.07, 0.05], [0.45, 3.85, -0.12], [0.17, 0.32, 3.77]]}, {"site": "O1", "mean": -2.23, "tensor": [[-2.44, -0.71, -0.43], [-0.63, -1.69, 0.7], [-0.25, 0.46, -2.56]]}, {"site": "O2", "mean": -1.8, "tensor": [[-1.49, 0.28, 0.39], [0.27, -1.56, -0.76], [0.28, -0.71, -2.35]]}, {"site": "O3", "mean": -2.27, "tensor": [[-2.64, -1.7, -0.12], [-1.63, -3.05, -0.02], [-0.17, -0.22, -1.12]]}]}, "structure": {"cell": {"a": 9.969, "b": 8.89, "c": 5.554, "beta": 109.84}, "sites": [["Ti", "4e", 0, 0.1019, 0.25], ["Ge", "8f", 0.2049, 0.4139, 0.2572], ["O", "8f", 0.1075, 0.0681, 0.6251], ["O", "8f", 0.1346, 0.5232, 0.4444], ["O", "8f", 0.1418, 0.23, 0.2448]], "relaxed_in": "r²SCAN", "starting_structure": "a calculated one from the Materials Project"}, "ground_state": {"method": "r²SCAN", "program": "dft", "energy_above_hull_meV_per_atom": 51, "magnetic_order": "none"}, "notes_on_the_results": {"notes": ["The remaining notes are on the crystal's structure and ground state.", "The crystal's relaxation moved far from the starting structure."]}, "run_times": {"this_property": ["HSE06 single point (18 atoms, 12 k-points): 8 s on 16 vCPUs (AMD EPYC).", "HSE06 DFPT permittivity and Born charges with their ground state (18 atoms, 12 k-points, further k-points of its own for the field's response): 78 s on 16 vCPUs (Intel Xeon).", "Together these used 23 vCPU-minutes."]}}